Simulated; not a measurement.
{"formula": "MgAl2SiN4", "space_group": "I-42m", "property": "piezoelectric response", "method": {"name": "r²SCAN, from the Berry phases and stresses of strained cells, the Born charges and the vibrations at Γ, at 0 K", "program": "dft", "known_error": "In our tests of r²SCAN on three crystals like wurtzite, d₃₃ was 2 to 20% from the measured one, and a soft crystal's coefficients, or those whose electrons' and atoms' parts largely cancel, can be much further off."}, "notes": ["The coefficients are the independent ones of one domain, in Voigt's notation, with x along a and y in the plane of a and b. e is for a held strain, and d for a free crystal.", "The remaining notes are on the crystal's structure and ground state.", "The gap in r²SCAN is typically 20 to 30% too narrow, by our tests."], "structure": {"cell": {"a": 4.466, "c": 8.417}, "sites": [["Mg", "2a", 0, 0, 0], ["Al", "4d", 0, 0.5, 0.25], ["Si", "2b", 0, 0, 0.5], ["N", "8i", 0.2211, 0.2211, 0.3737]], "relaxed_in": "r²SCAN", "starting_structure": "a calculated one from the Alexandria database"}, "values": {"largest_longitudinal_e_C_per_m2": 0.71, "largest_longitudinal_d_pC_per_N": 2.0, "largest_shear_d_pC_per_N": 5.2, "size_of_hydrostatic_d_pC_per_N": 0.0, "largest_longitudinal_g_mV_m_per_N": 27.5, "largest_thickness_coupling_k2_percent": 1.6, "largest_shear_thickness_coupling_k2_percent": 3.4, "largest_clamped_film_e31f_C_per_m2": 0.83, "largest_harvesting_figure_GPa": 8.9, "e_C_per_m2": {"e14": -0.51, "e36": -0.83}, "d_pC_per_N": {"d14": -2.7, "d36": -5.2}, "elastic_constants_GPa": {"C11": 314, "C12": 133, "C13": 167, "C33": 260, "C44": 191, "C66": 159}}, "ground_state": {"method": "r²SCAN", "program": "dft", "energy_above_hull_meV_per_atom": 43, "magnetic_order": "none"}, "notes_on_the_results": {"notes": ["The longitudinal e is largest in size along (x, y, z) = (0.58, 0.58, 0.58), at −0.71 C/m². Of that, +0.66 comes from the electrons with the atoms held, and −1.37 from the atoms' shifts.", "A plate's most nearly longitudinal thickness vibration has a coupling k² of up to 1.6%, with the plate's normal along (x, y, z) = (0.58, 0.58, 0.57). Along it, the static permittivity with the cell held is 8.1, and the stiffness against stretching is 443 GPa. A shear thickness vibration's k² is up to 3.4%, with the normal along (x, y, z) = (0.73, 0.00, 0.68). Its motion is along (x, y, z) = (0.00, 1.00, 0.00), with an e of 0.67 C/m² in size and a stiffness at zero field of 174 GPa. The static permittivity along that normal is 8.2.", "In a film that its substrate holds in the plane, the transverse coefficient e₃₁,f, which is the charge on its faces for a stretch in the plane, is up to 0.83 C/m² in size, with the film's normal along c. With that normal, e₃₁,f is −0.83 C/m² for a stretch along (x, y, z) = (0.71, 0.71, 0.00), against +0.83 for one across that. Of the −0.83, +0.56 comes from the electrons with the atoms held, and −1.39 from the atoms' shifts. The harvesting figure e₃₁,f²/ε is up to 8.9 GPa, with the normal along c, where the film's relative permittivity is 8.6.", "In size, the largest longitudinal d is 2.0 pC/N, along (x, y, z) = (0.58, 0.58, 0.58). The largest voltage coefficient g of a plate with electrodes on its faces, which is d over the free crystal's permittivity, both along its normal, is 27.5 mV m/N, along (x, y, z) = (0.59, 0.59, 0.56). The largest shear coefficient of any cut is 5.2 pC/N in size, with the field along c, and the shear in the plane normal to the field. The crystal isn't polar, so an equal pressure on all sides gives no polarisation."]}, "run_times": {"this_property": ["r²SCAN DFPT Γ-point phonons, permittivity and Born charges with their ground state (8 atoms, 5×5×5 k-mesh, further k-points of its own for the field's response): 16 s on 4 vCPUs (Intel Xeon 6975P-C).", "r²SCAN single point with Berry-phase polarisation, 5 runs (8 atoms, 6×6×6 k-mesh): 9 to 14 s each on 4 vCPUs (AMD EPYC), summing to 57 s.", "Together these used 4.9 vCPU-minutes."]}}